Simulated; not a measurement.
{"material": "amorphous Si₇₁La₂₉ oxide", "family": "silicate, aluminate and oxynitride glasses", "design": {"Al": 0, "Mg": 0, "Sr": 0, "La": 29, "Y": 0, "Sc": 0, "Ta": 0, "Ti": 0, "nitrogen": 0}, "nominal_atomic_percent": {"Si": 24.87, "La": 10.16, "O": 64.97}, "method": "A learned potential (a NEP fitted to r²SCAN) cooled 16 melts of about 399 atoms from 3910 K at 7 K/ps in LAMMPS. Anions were kept from pairing in the melts, and any percentage of N in the name is of the anions. The densities and neighbours are the potential's, at 300 K, over the 16 that stayed amorphous. The mean coordination counts the anions around a cation, which lie within 3.2 Å of La and 2.1 Å of Si. The neighbours are counted in the same way. The rest are means over small cells, which the potential quenched faster. r²SCAN in the DFT code relaxed the atoms without spin, in a cell whose volume the potential had set, and HSE06 was run on the result. A gap lies between a cell's highest filled and lowest empty levels at Γ, so tail and defect states count. The formation energy is from the elements' crystals and O₂ and N₂ molecules, with no correction. The quench is many orders of magnitude faster than any real melt's, and the glass has no hydrogen or pores, so a deposited film may be denser or lighter. This composition may crystallise or unmix when it is really melted.", "check_against_measurements": {"summary": "This method's density was compared with 56 measurements on bulk silicate, aluminate and oxynitride glasses, of which 23 were new after the potential's last refit. It was 4% low on average and 11% low at worst, in the only glass with Ta, and a change between two glasses was off by 3.7% (root mean square). Only one glass had Ti, and every one with nitrogen also had Mg, Sr, Sc, Y or La. The number density is the same quantity over the known mean mass, so it has the same errors. No deposited film was compared, and nor was any gap, formation energy or coordination number.", "properties": {"density": {"bar": "met", "least_change_taken_as_resolved": "8%"}, "number density": {"bar": "met", "least_change_taken_as_resolved": "8%"}}}, "density_g_per_cm3": {"mean": 3.465, "standard_error": 0.012}, "atoms_per_nm3": {"mean": 66.283, "standard_error": 0.177}, "mean_coordination": {"mean": 4.839, "standard_error": 0.01}, "formation_energy_ev_per_atom": {"mean": -3.153, "standard_error": 0.002}, "r2scan_gap_ev": {"mean": 4.603, "standard_error": 0.063}, "hse06_gap_ev": {"mean": 5.861, "standard_error": 0.076}, "each_glass_density_g_per_cm3": [3.446, 3.49, 3.402, 3.532, 3.408, 3.448, 3.468, 3.393, 3.449, 3.511, 3.485, 3.556, 3.509, 3.451, 3.451, 3.439], "neighbours": {"La": {"O": {"number": 6.892, "distance_angstrom": 2.566}}, "Si": {"O": {"number": 4.001, "distance_angstrom": 1.632}}}, "small_cells": {"asked": 6, "relaxed": 6, "with_hse06": 6, "whose_relaxation_ended_early": 0, "with_crystalline_order": 0}, "run_times": ["a learned potential's quench at 7 K/ps in LAMMPS, 4 melts to a run, 4 runs (397 to 402 atoms): 4,342 to 4,796 s each on 4 vCPUs (AMD EPYC).", "a learned potential's quench of 6 small cells in LAMMPS (80 atoms): 245 s on 4 vCPUs (AMD EPYC).", "r²SCAN relaxation, 6 runs (80 atoms): 34 to 88 s each on 16 vCPUs (AMD EPYC, Intel Xeon).", "r²SCAN single point, 6 runs (80 atoms): 6 to 14 s each on 16 vCPUs (AMD EPYC, Intel Xeon).", "HSE06 single point, 6 runs (80 atoms): 13 to 40 s each on 16 vCPUs (AMD EPYC)."]}